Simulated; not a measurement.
{"property": "capture of carriers at a defect's level", "host": "wurtzite GaN", "formula": "GaN", "space_group": "P6_3mc", "defect": "In on a site of Ga next to an interstitial N", "symbol": "In_Ga–N_i", "level": "(+1/0)", "series": ["Capture at the levels of In_Ga–N_i in wurtzite GaN", "Capture at the (+1/0) level of In_Ga in wurtzite GaN, alone and with a neighbouring defect", "Capture at the (+1/0) level of N_i in wurtzite GaN, alone and with a neighbouring defect"], "method": "Every value is calculated by DFT, and not measured, in our plane-wave PAW DFT code. Each is under its method's name: the screened hybrid HSE06; DD-r²SCAN, which is r²SCAN with a share of 1/ε∞ = 0.184 of unscreened exact exchange; the middle-range hybrid HISS; or plain r²SCAN, whose gap is too narrow. The cell has 156 sites, on r²SCAN's lattice, with one mean-value k-point and smooth cutoffs centred on 480 eV (HSE06 and HISS) and 510 eV (DD-r²SCAN and r²SCAN). Each charge's start came from a search of many sites, shapes and spins in r²SCAN and HSE06, on an earlier build, or from further HSE06 relaxations that bettered it. HSE06 relaxed those starts. To find two states that a downhill path joins, one charge's structure is then given the other charge and relaxed. Each method relaxed both states at those spins, and followed each along the line through the minima, with closed shells kept unpolarised. Lower electronic states were searched for at both minima's structures, and not at the other points. The points take a looser SCF tolerance than the default, which moved a test's energy by under 0.2 meV. Where the carrier leaves its orbital on the defect, the difference of the two curves is extended as a straight line. Levels have Kumagai and Oba's correction (Phys. Rev. B 89, 195205), and count from that method's own band edges. The ions beyond the cell are added, as a second vibration that a point charge displaces, to the relaxation energies, Huang–Rhys factors, light, barriers and cross-sections. Cross-sections follow Alkauskas, Yan and Van de Walle (Phys. Rev. B 90, 075202), on each method's anharmonic curves. All take HSE06's electron–phonon coupling with the bands within 26 meV of the edge, uncorrected for the cell's charge, and a point charge's Sommerfeld factor at HSE06's harmonic mean mass. That analysis is by our own code. There is no spin–orbit coupling, dispersion term, vibrational entropy or narrowing of the gap by vibrations.", "lab_check": {"result": "This kind missed most of the marks that were set before it was compared with measurements. Only its levels passed. The figures are HSE06's, mostly for Si, Ge and GaN, and no gate oxide or silicon nitride was checked.", "levels": "Passed in HSE06 and DD-r²SCAN, and missed in the other two. 55 of 57 were found, and missed by 0.13 eV on average (10% of the gap), and by up to 0.67. DD-r²SCAN's missed by 0.13, HISS's by 0.18 and r²SCAN's by 0.28. Differences within a host missed by 0.14 eV, which is 90% of their mean size, though those over 0.2 eV had the right sign in 93% of pairs. The only three in oxides (Ga₂O₃ and ZnO) were all about 0.4 eV too shallow (34 to 71% of their depth). HSE06's gaps of GaN and AlN are 8% too narrow, and the other hybrids' 5 to 16% too wide. Oxides' gaps may be further off.", "relaxation_energies": "Missed. 20 were too large by 0.17 eV on average (53% of the measured mean), as an offset and not a factor, and the other hybrids' were larger still. In GaN about 0.07 eV of that comes from how the measured ones are defined. Changes within a host were good to 28%, and those over 0.1 eV had the right sign in 96% of pairs. Ten phonon energies were 37% too low, largely as they leave out the ions beyond the cell.", "light": "Missed. All 16 energies were too low, by 0.45 eV on average (17%; DD-r²SCAN's missed by 12% and HISS's by 11%) and by up to 1.3 in ZnO, though changes over 0.2 eV within a host all had the right sign. Ten widths in GaN were within 11% on average, but their order was unreliable.", "cross_sections": "Missed badly. 30 of 44 got a value. The 16 that release under three times their relaxation energy were off by a median factor of 10, and by up to 10⁵. The other 14 were off by a median factor of about 6,000, and by up to 10¹⁰ or more, nearly all too low, as were all 7 at attractive centres.", "barriers": "Missed. The cross-sections' own had a value for only 11, which missed by 0.02 eV on average, or as much as their size. Of the 16 classical barriers on the curves, 8 were under 0.1 eV, and the rest were 0.12 to 2.3 eV. So a high barrier or a small cross-section here doesn't show that the real capture is slow."}, "known_error": "A random sample, of 69 levels of 25 defects, was repeated in HSE06 in a cell about twice as large, at one k-point. In gaps over 2 eV the levels moved by 0.3% of the gap on average, the relaxation energies by 1.5% of their mean and the barriers by 5% of theirs. In narrower gaps those were 1.3%, 7% and 27%, the last mostly in a few cases. Cross-sections typically moved under twofold, but at worst by over 10⁵ (in Ge). By the later, fuller set of those repeats, about one in nine distances between the minima, and one in seven Huang–Rhys factors, moved by 10% or more. Searching 26 crossings in all coordinates changed their barriers by about 20% of their mean, and lowered 5 by over 0.1 eV. In a small cell, VASP's HSE06 repeated 172 sums of the two relaxation energies to 0.3% of their mean in the wider gaps, and to 0.5% in the narrower. In one more it ended in another electronic state, and was 55% higher. A barrier that rests on an extended curve is rough. Searching 61 defects again, with three times the random moves, found a lower state at 7 of their 183 stable charges (4%).", "definitions": "Q is the mass-weighted distance along the straight line from the higher charge's minimum (x = 0) to the lower's (x = 1). A charge's relaxation energy is its energy at the other's structure above its own minimum. Its phonon energy is from the cell's curvature along Q about that minimum, and its Huang–Rhys factor counts the phonons in its relaxation. A barrier on the curves is the least classical energy at which the two states meet, with the carrier at its band's edge. Tunnelling or a crossing off the line can make a real activation energy far lower, and a repulsive centre's field adds to it. Marcus's is (released − λ)²/4λ, for the mean relaxation energy λ, where the two are within twofold. A capture is inverted if it releases more than the final charge's relaxation energy. Light's energies are vertical ones, between the level and that band's edge. They're given where they lie in the gap and both charges keep the carrier on the defect, and don't show that it glows. A width is at half height, for a Gaussian. It takes one vibration along the line for all those in the cell, and so is narrower than they would give wherever soft and stiff ones both take part. A cross-section is for direct capture by many phonons alone, into one final structure, and is the coefficient over √(3kT/m), with the density-of-states mass. It leaves out capture through excited or hydrogen-like states, other vibrations, Auger capture and light, so a real one can be far larger. The carrier is taken to be in its band, though many oxides trap holes by themselves. A host's atom between the sites, with an empty site beside it, has sometimes just swung aside by about 1 Å, with its bonds whole. A small v is a vacancy.", "band_gap_eV": {"HSE06": 3.21, "DD-r²SCAN": 3.69, "HISS": 4.06, "r²SCAN": 2.36}, "level_above_valence_band_eV": {"HSE06": 1.77, "DD-r²SCAN": 2.03, "HISS": 2.14, "r²SCAN": 1.25}, "distance_between_the_minima_u½Å": {"HSE06": 2.45, "DD-r²SCAN": 2.45, "HISS": 2.45, "r²SCAN": 2.37}, "longest_move_of_an_atom_Å": {"HSE06": 0.26, "DD-r²SCAN": 0.26, "HISS": 0.25, "r²SCAN": 0.25}, "part_of_each_relaxation_energy_from_ions_beyond_the_cell_eV": 0.14, "states": [{"charge": 1, "net_spin_μB": 2, "structure_in_HSE06": "One In lies on a 4-fold site of Ga, with 4 N at 2.11 to 2.12 Å. One N lies 0.66 Å from a 4-fold site of N, with 1 N at 1.26 Å and 2 Ga at 1.98 Å. Those two atoms are 2.81 Å apart. Of the host's other atoms, these have drawn apart: Ga–N from 1.95 to 2.70 Å and Ga–N from 1.95 to 2.69 Å.", "relaxation_energy_eV": {"HSE06": 0.92, "DD-r²SCAN": 0.95, "HISS": 1.02, "r²SCAN": 0.81}, "phonon_energy_meV": {"HSE06": 32, "DD-r²SCAN": 32, "HISS": 34, "r²SCAN": 31}, "Huang_Rhys_factor": {"HSE06": 26.0, "DD-r²SCAN": 26.0, "HISS": 28.0, "r²SCAN": 23.0}}, {"charge": 0, "net_spin_μB": 1, "structure_in_HSE06": "One In lies on a 4-fold site of Ga, with 5 N at 2.12 to 2.42 Å. One N lies 0.77 Å from a 4-fold site of N, with 1 N at 1.34 Å, 2 Ga at 1.91 to 1.92 Å and 1 In at 2.42 Å. Those two atoms are 2.42 Å apart. Of the host's other atoms, these have drawn apart: Ga–N from 1.95 to 2.65 Å and Ga–N from 1.95 to 2.64 Å.", "relaxation_energy_eV": {"HSE06": 0.94, "DD-r²SCAN": 0.96, "HISS": 1.01, "r²SCAN": 0.86}, "phonon_energy_meV": {"HSE06": 36, "DD-r²SCAN": 37, "HISS": 38, "r²SCAN": 36}, "Huang_Rhys_factor": {"HSE06": 23.0, "DD-r²SCAN": 24.0, "HISS": 25.0, "r²SCAN": 22.0}}], "electron_capture": {"reaction": "In_Ga–N_i(+1) + e⁻ → In_Ga–N_i(0)", "centre": "attractive", "energy_released_eV": {"HSE06": 1.44, "DD-r²SCAN": 1.66, "HISS": 1.92, "r²SCAN": 1.12}, "barrier_on_the_curves_eV": {"HSE06": 0.08, "r²SCAN": 0.02}, "Marcus's_barrier_eV": {"HSE06": 0.07, "DD-r²SCAN": 0.13, "HISS": 0.2, "r²SCAN": 0.02}, "emitted_light_eV": {"HSE06": 0.5, "DD-r²SCAN": 0.7, "HISS": 0.9, "r²SCAN": 0.26}, "its_width_at_0_K_eV": {"DD-r²SCAN": 0.45, "HISS": 0.47}, "absorbed_light_that_frees_the_carrier_eV": {"HSE06": 2.36, "DD-r²SCAN": 2.61, "HISS": 2.94, "r²SCAN": 1.92}, "doubts_on_the_cross_section": "With the coupling at In_Ga–N_i(+1) instead, HSE06 gives 9e-16 cm². An attractive centre often captures much faster through its hydrogen-like states.", "direct_multiphonon_cross_section_at_300_K_cm²": {"HSE06": 6.5e-19, "DD-r²SCAN": 1.1e-19, "HISS": 1.3e-20, "r²SCAN": 2.6e-18}, "its_range_among_the_hybrids_in_decades": 1.7, "in_HSE06": {"coupling_eV_per_u½Å": 0.0003, "coupling_taken_at": "In_Ga–N_i(0)", "Sommerfeld_factor_at_300_K": 7.4, "coefficient_at_300_K_cm³_per_s": 1.7e-11, "cross_section_cm²": {"150 K": 7.1e-19, "450 K": 6.7e-19}, "its_activation_energy_near_300_K_eV": 0.0}}, "hole_capture": {"reaction": "In_Ga–N_i(0) + h⁺ → In_Ga–N_i(+1)", "centre": "neutral", "energy_released_eV": {"HSE06": 1.77, "DD-r²SCAN": 2.03, "HISS": 2.14, "r²SCAN": 1.25}, "barrier_rests_on_an_extended_curve_in": "HSE06 and DD-r²SCAN", "barrier_on_the_curves_eV": {"r²SCAN": 0.08}, "Marcus's_barrier_eV": {"HSE06": 0.19, "DD-r²SCAN": 0.31, "HISS": 0.31, "r²SCAN": 0.05}, "emitted_light_eV": {"HSE06": 0.85, "DD-r²SCAN": 1.08, "HISS": 1.12, "r²SCAN": 0.44}, "its_width_at_0_K_eV": {"HSE06": 0.45, "DD-r²SCAN": 0.46, "HISS": 0.49}, "absorbed_light_that_frees_the_carrier_eV": {"HSE06": 2.71, "DD-r²SCAN": 2.99, "HISS": 3.15, "r²SCAN": 2.11}, "doubts_on_the_cross_section": "With the coupling at In_Ga–N_i(0) instead, HSE06 gives 1.6e-19 cm².", "direct_multiphonon_cross_section_at_300_K_cm²": {"HSE06": 2.4e-18, "DD-r²SCAN": 1.2e-19, "HISS": 1.8e-19, "r²SCAN": 1.2e-16}, "its_range_among_the_hybrids_in_decades": 1.3, "in_HSE06": {"coupling_eV_per_u½Å": 0.0064, "coupling_taken_at": "In_Ga–N_i(+1)", "Sommerfeld_factor_at_300_K": 1.0, "coefficient_at_300_K_cm³_per_s": 2.4e-11, "cross_section_cm²": {"150 K": 1.2e-18, "450 K": 5.4e-18}, "its_activation_energy_near_300_K_eV": 0.04}}, "agreement_between_methods": {"the_level_lies": {"in the gap's upper half": "HSE06, DD-r²SCAN, HISS and r²SCAN"}, "the_lower_barrier_on_the_curves_is": {"the electron's": "HSE06, DD-r²SCAN, HISS and r²SCAN"}, "the_electron's_capture_is": {"inverted": "HSE06, DD-r²SCAN, HISS and r²SCAN"}, "the_hole's_capture_is": {"inverted": "HSE06, DD-r²SCAN, HISS and r²SCAN"}, "range_of_λ_among_the_hybrids_as_percent_of_its_mean": 9}, "atoms_in_HSE06": {"orbital_that_takes_the_carrier": "By Löwdin's projections at x = 0.5 and one k-point, which can make like atoms differ, it has 49% on N1 (mostly p) and 18% on N2 (mostly p), and 2% on the half of the atoms that is furthest from the defect.", "bonds_and_near_distances_that_change_most_Å_from_+1_to_0": ["N1–In1 2.808 → 2.421", "N1–N2 1.257 → 1.341", "Ga3–N2 1.969 → 1.892", "N6–In1 2.120 → 2.193", "Ga4–N2 1.976 → 1.904", "Ga1–N1 1.980 → 1.913"], "columns": "atom | place at x = 0, in Å from the defect's middle | move to x = 1, in Å | moments at x = 0 and 1, in μB | Bader charges likewise", "nearest_atoms": ["N1 | 0.22 0.12 -1.38 | -0.08 -0.05 0.24 | 0.71 0.20 | -0.70 -1.03", "In1 | -0.22 -0.12 1.38 | 0.00 0.00 -0.14 | 0.02 0.00 | 1.62 1.65", "N2 | -0.66 -0.38 -2.13 | -0.03 -0.02 0.04 | 0.73 0.54 | -0.67 -0.82", "Ga1 | 1.68 -1.16 -1.05 | -0.04 0.06 0.00 | 0.06 0.04 | 1.70 1.70", "Ga2 | -0.17 2.04 -1.05 | 0.03 -0.07 0.00 | 0.06 0.04 | 1.70 1.70", "N3 | -0.23 1.91 0.84 | 0.01 0.05 0.02 | 0.03 0.02 | -1.66 -1.67", "N4 | 1.55 -1.15 0.84 | 0.05 -0.02 0.02 | 0.03 0.02 | -1.66 -1.67", "N5 | -1.96 -1.13 0.73 | -0.05 -0.03 -0.01 | 0.00 0.00 | -1.66 -1.67", "N6 | -0.23 -0.14 3.50 | 0.00 0.00 -0.07 | 0.00 0.00 | -1.67 -1.67", "Ga3 | -2.14 -1.23 -1.15 | 0.01 0.01 -0.03 | 0.07 0.02 | 1.69 1.70", "Ga4 | -0.29 -0.16 -4.06 | 0.00 0.00 0.12 | 0.07 0.03 | 1.70 1.69"]}, "curves_in_HSE06": {"columns": "x | Q in u½Å | the cell's energy in eV above its own minimum, of In_Ga–N_i(+1) | of In_Ga–N_i(0). Brackets mark a point that the curve leaves out, as one charge's electrons are changing their state there or before it, and a dash one that wasn't obtained.", "points": ["-2.09 | -5.12 | 2.573 | –", "-1.48 | -3.62 | 1.372 | –", "-0.93 | -2.28 | 0.579 | (2.482)", "-0.43 | -1.06 | 0.131 | 1.505", "0.00 | 0.00 | 0.000 | 0.792", "0.25 | 0.61 | 0.047 | 0.465", "0.50 | 1.23 | 0.190 | 0.216", "0.75 | 1.84 | 0.432 | 0.056", "1.00 | 2.45 | 0.777 | 0.000", "1.40 | 3.43 | 1.535 | 0.161", "1.76 | 4.31 | (2.407) | 0.631", "2.10 | 5.14 | (3.334) | 1.442", "2.41 | 5.92 | – | 2.660"]}, "host_crystal": {"primitive_cell_Å": ["3.1839 0.0000 0.0000", "-1.5920 2.7574 0.0000", "0.0000 0.0000 5.1846"], "supercell_matrix": [[3, -1, 1], [-2, -3, 2], [1, -2, -2]], "nearest_image_Å": 12.6, "means_over_directions_in_r²SCAN": {"optical_permittivity": 5.43, "static_permittivity": 9.95, "mean_longitudinal_optical_phonon_meV": 91}, "masses_of_one_band_and_valley_in_HSE06": {"electron": {"density_of_states": 0.2, "harmonic_mean": 0.2}, "hole": {"density_of_states": 1.4, "harmonic_mean": 0.51}}}, "run_times": ["HSE06 relaxation and search for lower electronic states in our DFT code, 3 runs (157 atoms): 21 to 25 s each on one H100.", "HSE06 in our DFT code: both charges' relaxations, the points of both curves, and the searches for lower electronic states (157 atoms): 275 s on one H100.", "HSE06 relaxation of the perfect supercell, and band edges in the primitive cell, in our DFT code (156 atoms): 19 s on one H200.", "HSE06 electron–phonon couplings with the band edges in our DFT code (157 atoms): 169 s on one H100.", "DD-r²SCAN in our DFT code: both charges' relaxations, the points of both curves, and the searches for lower electronic states (157 atoms): 230 s on one H100.", "DD-r²SCAN relaxation of the perfect supercell, and band edges in the primitive cell, in our DFT code (156 atoms): 17 s on one H200.", "HISS in our DFT code: both charges' relaxations, the points of both curves, and the searches for lower electronic states (157 atoms): 258 s on one H100.", "HISS relaxation of the perfect supercell, and band edges in the primitive cell, in our DFT code (156 atoms): 28 s on one H200.", "r²SCAN in our DFT code: both charges' relaxations, the points of both curves, and the searches for lower electronic states (157 atoms): 1,359 s on 32 vCPUs (AMD EPYC 9755).", "r²SCAN relaxation of the perfect supercell, and band edges in the primitive cell, in our DFT code (156 atoms): 12 s on one H200."]}